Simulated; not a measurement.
{"formula": "Ba3WO6", "space_group": "Fm-3m", "property": "shifts of the vibrations at Γ with pressure", "method": {"name": "harmonic modes at Γ, from force constants by perturbation theory in r²SCAN, in cells with 2% less and more volume, with the shape and atoms relaxed", "program": "The DFT code, with our own scripts for the modes and their slopes", "known_error": "In our tests on 14 insulators without moments, half of 62 measured slopes, all under 10 cm⁻¹ per GPa, were met within 0.4, and nine in ten within 1.1."}, "notes": ["A Grüneisen parameter is −d ln ν/d ln V, and a slope is that times the frequency over the bulk modulus, both at zero pressure and 0 K.", "A line whose frequency is imaginary or zero is given no shift.", "Under 50 cm⁻¹ neither a Grüneisen parameter nor a slope counts as a value, since a small error in the forces can change them much.", "In our tests, two codes' Grüneisen parameters differed by up to 0.15 for lines above 170 cm⁻¹, and mostly by up to 0.4 for those from 90 to 150, and none under 90 was compared. For a line near 90 cm⁻¹ that pressure softens fast, they were −5.9 and −4.4.", "Polar modes are taken at their transverse frequencies.", "A negative frequency is an imaginary one.", "The values leave out spin–orbit coupling.", "The remaining notes are on the crystal's structure and ground state.", "A real form can lie above another if it is made at high pressure or temperature. DFT can also misrank two forms, as r²SCAN puts rutile above anatase, and hcp Co above bcc.", "In a wide-gap oxide of Ti, V, Nb, Ta, Mo or W, the gap in r²SCAN is typically 0 to 15% below the measured edge of absorption, by our tests."], "caution": "Some of these results are doubtful; see the notes after them.", "structure": {"cell": {"a": 8.852}, "sites": [["Ba", "4a", 0, 0, 0], ["Ba", "8c", 0.25, 0.25, 0.25], ["W", "4b", 0.5, 0.5, 0.5], ["O", "24e", 0.2831, 0, 0]], "relaxed_in": "r²SCAN", "starting_structure": "a calculated one from the Materials Project"}, "values": {"highest_mode_slope_cm-1_per_GPa": null, "highest_mode_gruneisen_parameter": null, "least_gruneisen_parameter_of_modes_from_50_cm-1": null, "modes": [{"frequency_cm-1": -173, "symmetry": "T1g", "allowed_in": "neither Raman nor infrared", "gruneisen_parameter": null, "slope_cm-1_per_GPa": null, "kinetic_energy_and_motion": "O 100%; turns WO₆ groups"}, {"frequency_cm-1": -68, "symmetry": "T1u", "allowed_in": "infrared", "gruneisen_parameter": null, "slope_cm-1_per_GPa": null, "kinetic_energy_and_motion": "Ba 46%, O 42%"}, {"frequency_cm-1": -64, "symmetry": "T2u", "allowed_in": "neither Raman nor infrared", "gruneisen_parameter": null, "slope_cm-1_per_GPa": null, "kinetic_energy_and_motion": "O 100%; bends WO₆ groups"}, {"frequency_cm-1": 49, "symmetry": "T2g", "allowed_in": "Raman", "gruneisen_parameter": null, "slope_cm-1_per_GPa": null, "kinetic_energy_and_motion": "Ba 99%"}, {"frequency_cm-1": 136, "symmetry": "T1u", "allowed_in": "infrared", "gruneisen_parameter": null, "slope_cm-1_per_GPa": null, "kinetic_energy_and_motion": "Ba 81%, O 19%"}, {"frequency_cm-1": 243, "symmetry": "T1u", "allowed_in": "infrared", "gruneisen_parameter": null, "slope_cm-1_per_GPa": null, "kinetic_energy_and_motion": "W 58%, O 29%; bends WO₆ groups"}, {"frequency_cm-1": 373, "symmetry": "T2g", "allowed_in": "Raman", "gruneisen_parameter": null, "slope_cm-1_per_GPa": null, "kinetic_energy_and_motion": "O 99%; bends WO₆ groups"}, {"frequency_cm-1": 569, "symmetry": "T1u", "allowed_in": "infrared", "gruneisen_parameter": null, "slope_cm-1_per_GPa": null, "kinetic_energy_and_motion": "O 96%; stretches W–O antisymmetrically"}, {"frequency_cm-1": 601, "symmetry": "Eg", "allowed_in": "Raman", "gruneisen_parameter": null, "slope_cm-1_per_GPa": null, "kinetic_energy_and_motion": "O 100%; stretches W–O antisymmetrically"}, {"frequency_cm-1": 850, "symmetry": "A1g", "allowed_in": "Raman", "gruneisen_parameter": null, "slope_cm-1_per_GPa": null, "kinetic_energy_and_motion": "O 100%; stretches W–O symmetrically"}], "bulk_modulus_GPa": 106}, "ground_state": {"method": "r²SCAN", "program": "dft", "energy_above_hull_meV_per_atom": 106, "magnetic_order": "none"}, "notes_on_the_results": {"notes": ["An imaginary frequency means that in r²SCAN the crystal would distort along that vibration. Moving the atoms along the vibration at 173i cm⁻¹ would lower the space group to I4/m, R-3 or C2/m, or further, depending on how its components are combined.", "No shift counts as a value, since the structure is unstable as calculated.", "Its harmonic spectrum, by frozen waves, has a mode of 173i cm⁻¹ at Γ, so the crystal may distort at 0 K, and all of this is for the undistorted structure.", "The remaining notes are on the crystal's structure and ground state.", "The crystal lies 106 meV per atom above another structure of this formula, one built by analogy with a form of Sr₃WO₆, in space group P1."]}, "run_times": {"this_property": ["r²SCAN relaxation in a fixed cell, 3 runs (10 atoms, 6×6×6 k-mesh): from 9 s (1 step) to 12 s (3 steps) on 4 vCPUs (AMD EPYC), summing to 32 s.", "r²SCAN DFPT Γ-point phonons with their ground state, 3 runs (10 atoms, 4×4×4 k-mesh): 34 to 37 s each on 4 vCPUs (AMD EPYC), summing to 1.8 min.", "Together these used 9.1 vCPU-minutes."]}}